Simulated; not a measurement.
{"formula": "Sr2Ni3ZnGe4", "space_group": "P-4m2", "property": "electric field gradients and quadrupole couplings", "method": {"name": "r²SCAN", "program": "our DFT code", "known_error": "In our tests on 74 crystals, 83 quadrupole couplings of various elements lay typically 10% from the measured ones, and within 25% four times in five, though small ones can be far off."}, "notes": ["The gradients are for atoms at rest. Vzz is the tensor's principal value of largest size. A coupling is the size of eQVzz/h, for the isotope's tabulated quadrupole moment Q (Stone, IAEA, INDC(NDS)-0833, 2021). A site's number counts its element's sites in the structure's order."], "caution": "Some of these results are doubtful; see the notes after them.", "values": {"sites": {"Sr": {"Vzz_1e21_V_per_m2": 2.34, "asymmetry": 0.62, "isotope": "87Sr", "quadrupole_coupling_size_MHz": 17.2, "highest_NQR_line_MHz": 2.78}, "Ni1": {"Vzz_1e21_V_per_m2": 0.49, "asymmetry": 0.0, "isotope": "61Ni", "quadrupole_coupling_size_MHz": 1.93, "highest_NQR_line_MHz": 0.967}, "Ni2": {"Vzz_1e21_V_per_m2": -2.48, "asymmetry": 0.05, "isotope": "61Ni", "quadrupole_coupling_size_MHz": 9.72, "highest_NQR_line_MHz": 4.86}, "Zn": {"Vzz_1e21_V_per_m2": -0.31, "asymmetry": 0.0, "Vzz_axis": "along c", "isotope": "67Zn", "quadrupole_coupling_size_MHz": 0.926, "highest_NQR_line_MHz": 0.278}, "Ge1": {"Vzz_1e21_V_per_m2": -8.68, "asymmetry": 0.0, "isotope": "73Ge", "quadrupole_coupling_size_MHz": 41.1, "highest_NQR_line_MHz": 6.86}, "Ge2": {"Vzz_1e21_V_per_m2": -8.53, "asymmetry": 0.0, "isotope": "73Ge", "quadrupole_coupling_size_MHz": 40.4, "highest_NQR_line_MHz": 6.73}, "Ge3": {"Vzz_1e21_V_per_m2": 1.36, "asymmetry": 0.82, "isotope": "73Ge", "quadrupole_coupling_size_MHz": 6.46, "highest_NQR_line_MHz": 1.01}}}, "structure": {"cell": {"a": 4.217, "c": 9.992}, "sites": [["Sr", "2g", 0, 0.5, 0.2524], ["Ni", "1a", 0, 0, 0], ["Ni", "2g", 0, 0.5, 0.6173], ["Zn", "1b", 0.5, 0.5, 0], ["Ge", "1c", 0.5, 0.5, 0.5], ["Ge", "1d", 0, 0, 0.5], ["Ge", "2g", 0, 0.5, 0.8635]], "relaxed_in": "r²SCAN", "starting_structure": "a calculated one from the Alexandria database"}, "ground_state": {"method": "r²SCAN", "program": "our DFT code", "energy_above_hull_meV_per_atom": 38, "magnetic_order": "none"}, "notes_on_the_results": {"notes": ["The gradient at Ni1 and Ni2 is less sure than the known error says. In our repeats of gradients over 0.3 × 10²¹ V/m² that passed our other checks, our DFT code's and VASP's sizes differed by over a quarter at 17 of 48 sites of Ni and 12 of 44 of Ir, against 4% of all others.", "At Sr, Ni1, Ni2, Ge1, Ge2 and Ge3, a coarser mesh of k-points may change the gradient by up to a quarter, or by 0.04 × 10²¹ V/m² where it is small.", "Where the asymmetry is near 1, Vzz's sign and axis say little."]}, "run_times": {"this_property": ["Our DFT code, r²SCAN single point with electric field gradients (10 atoms, 2,250 k-points): 42 s on 16 vCPUs (AMD EPYC).", "Our DFT code, r²SCAN single point with electric field gradients (10 atoms, 1,024 k-points): 67 s on 4 vCPUs (AMD EPYC).", "Together these used 16 vCPU-minutes."]}}